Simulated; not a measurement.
{"formula": "CoFeP2O7", "space_group": "P1", "property": "band gap and magnetic moments under pressure", "method": {"name": "r²SCAN+U (U = 2.3 eV on Co and 2.5 eV on Fe), from cells of slightly less and more volume with the shape and atoms relaxed, at 0 K", "program": "dft", "known_error": "In our tests of r²SCAN on nine mostly stiff crystals without moments, the gap's dE/d ln V was on average 1.0 eV from the measured one and its dE/dP 7 meV per GPa, though a soft crystal's error per GPa can be many times that, and those tests say nothing of a magnet's slopes."}, "notes": ["The remaining notes are on the crystal's structure and ground state.", "In our tests on oxides, the gap in r²SCAN with a U missed measured ones by 0.5 eV on average, and was about as often too wide as too narrow.", "r²SCAN+U can choose the wrong magnetic order, or give one to a crystal that really has none."], "caution": "Some of these results are doubtful; see the notes after them.", "structure": {"cell": {"a": 4.496, "b": 5.243, "c": 5.432, "alpha": 103.83, "beta": 97.75, "gamma": 98.6}, "sites": [["Co", "1a", 0, 0, 0], ["Fe", "1a", 0.0317, 0.369, 0.6108], ["P", "1a", 0.4172, 0.8991, 0.5319], ["P", "1a", 0.6012, 0.4642, 0.1043], ["O", "1a", 0.2368, 0.0551, 0.3836], ["O", "1a", 0.224, 0.7646, 0.6942], ["O", "1a", 0.2988, 0.3052, 0.9403], ["O", "1a", 0.5021, 0.6556, 0.3393], ["O", "1a", 0.7235, 0.065, 0.6831], ["O", "1a", 0.7804, 0.6278, 0.9597], ["O", "1a", 0.7908, 0.2941, 0.2272]], "relaxed_in": "r²SCAN+U (U = 2.3 eV on Co and 2.5 eV on Fe)", "starting_structure": "a calculated one from the Open Quantum Materials Database"}, "values": {"gap_slope_with_pressure_meV_per_GPa": null, "gap_slope_with_log_volume_eV": null, "least_direct_gap_slope_with_log_volume_eV": null, "log_moment_slope_with_log_volume": 0.03, "hydrostatic_bulk_modulus_GPa": 114}, "ground_state": {"method": "r²SCAN+U", "program": "dft", "energy_above_hull_meV_per_atom": 5, "band_gap_eV": 2.84, "magnetic_order": "antiferromagnetic"}, "notes_on_the_results": {"notes": ["With 2% less and more volume (steps of 0.02 in ln V), and the shape and atoms relaxed, in the same magnetic order, the pressure changes by +2.54 and −2.00 GPa, which is a bulk modulus of 114 GPa. Each 1% of volume changes a by 0.35%, b by 0.07% and c by 0.66%, and the angles too.", "The r²SCAN+U gap changes by −32 meV when squeezed and by +17 meV when stretched. Those make no single slope. The squeezed side alone gives a dE/d ln V of 1.58 eV and the stretched side 0.87, and neither counts as a result.", "The least direct gap changes by −34 meV when squeezed and by +19 meV when stretched. Those make no single slope. The squeezed side alone gives a dE/d ln V of 1.68 eV and the stretched side 0.93, and neither counts as a result.", "The integral of the spin density's size, which is 0.63 μB per atom, changes by −0.07% when squeezed and by +0.07% when stretched, so d ln m/d ln V is 0.03."]}, "run_times": {"this_property": ["r²SCAN+U relaxation in a fixed cell, 11 runs (22 atoms, 180 k-points, spin-polarised): from 1.9 min (4 steps) to 3.9 min (6 steps) on 16 vCPUs (AMD EPYC), summing to 30 min.", "r²SCAN+U single point with band energies, 3 runs (22 atoms, 180 k-points, bands at 84 k-points, spin-polarised): 56 s to 1.7 min each on 16 vCPUs (AMD EPYC), summing to 4.0 min.", "Together these used 9.0 vCPU-hours."]}}